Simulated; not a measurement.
{"formula": "CrB2", "space_group": "P6_3/mmc", "property": "plasma frequency and Fermi velocity", "method": {"name": "r²SCAN", "program": "The DFT code and BoltzTraP2 26.3.1", "known_error": "In our tests on 28 metals, its plasma frequencies missed the measured ones by 13% in the median and were mostly too high, most of all in the magnets Fe and FeSn, at 1.7 and 2.6 times the measured."}, "notes": ["BoltzTraP2 interpolated the bands from 1320 irreducible k-points. The sums over the Fermi surface are at 300 K, without spin–orbit coupling, averaged over magnetic domains. The plasma frequency is Drude's, unscreened. All electrons are taken to have one mean free path λ, which isn't calculated. Correlations that make electrons heavier are left out.", "These are the figures of the magnetic order that is given, and can change much with that order.", "The remaining notes are on the crystal's structure and ground state.", "r²SCAN puts the magnetic metals Cr, Fe and Co too low in energy beside many of their compounds, so one that has been made can seem unstable, most of all where that element is among its competing phases."], "caution": "The crystal's structure or ground state is in some doubt; see the notes after the results.", "structure": {"cell": {"a": 2.904, "c": 12.737}, "sites": [["Cr", "4f", "1/3", "2/3", 0.639], ["B", "2b", 0, 0, 0.25], ["B", "2c", "1/3", "2/3", 0.25], ["B", "4f", "1/3", "2/3", 0.025]], "relaxed_in": "r²SCAN", "starting_structure": "a guess, made by putting other elements into another crystal's structure, and relaxing or resizing it with learned potentials"}, "values": {"plasma_frequency_eV": 3.84, "rms_fermi_velocity_1e5_m_per_s": 3.9, "resistivity_times_mean_free_path_1e-16_ohm_m2": 14.1, "lowest_plasma_frequency_eV": 3.31, "highest_plasma_frequency_eV": 4.72, "resistivity_times_mean_free_path_along_best_axis_1e-16_ohm_m2": 11.2, "resistivity_times_mean_free_path_along_worst_axis_1e-16_ohm_m2": 16.1}, "ground_state": {"method": "r²SCAN", "program": "dft", "energy_above_hull_meV_per_atom": 11, "magnetic_order": "antiferromagnetic", "kind_of_order_is_decided_in_this_method": false}, "notes_on_the_results": {"notes": ["The plasma frequency is 3.31 eV in the ab plane and 4.72 along c, with a root mean square of 3.84.", "The resistivity times λ is 16.1 × 10⁻¹⁶ Ω m² in the ab plane and 11.2 along c, with a harmonic mean of 14.1.", "The remaining notes are on the crystal's structure and ground state.", "The crystal lies 11 meV per atom above another structure of this formula, a measured one (COD 1510641) in space group P6/mmm.", "The magnetic order is undecided, since the lowest states are too close to rank with confidence. DFT often gives a metal weak moments that the real one lacks, so this one's may not be real."]}, "run_times": {"this_property": ["r²SCAN single point with band energies, 9 runs (24 atoms, 600 k-points, spin-polarised): from 27 s (bands at 84 k-points) to 3.1 min (bands at 440 k-points) on 16 vCPUs, summing to 9.8 min.", "BoltzTraP2, band interpolation and Boltzmann transport, 4 runs (24 atoms, 16 bands): from 4 s (84 irreducible k-points) to 15 s (1,320 irreducible k-points) on 4 vCPUs (AMD EPYC), summing to 29 s.", "Together these used 2.6 vCPU-hours."]}}